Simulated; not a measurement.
{"material": "amorphous Sr₀.₆Sm₀.₄O₁.₂ on GaN", "family": "amorphous insulators on GaN and silicon carbide", "design": {"channel": "GaN", "host": "Sr", "guest": "Sm", "share": 0.4, "nitrogen": 0}, "what": "one periodic stack of partly crystallised Sr₀.₆Sm₀.₄O₁.₂ and GaN(0001), with two interfaces", "formula": "Ga120Sm18Sr27H18N120O63", "method": "Quenched from the melt with the learned potential PET-MAD, and partly relaxed in r²SCAN (our DFT code) with the channel's inner planes held. The barriers use this stack's line-up, HSE06 edges for the channel, and dielectric-dependent PBE0 edges for the vibrating glass. The channel is two mirrored halves, whose backs are capped with hydrogen and face each other across a gap.", "check_against_measurements": {"summary": "Barriers for holes were compared with 18 photoemission values from three groups, mostly of simple oxides on GaN. A change of insulator within one group's values was 0.63 eV off, against 1.03 eV for predicting no change, but among the metal oxides alone it was hardly better than predicting no change. Barriers for electrons failed the same check (1.6 eV off, no better than no change), and oxynitrides, the interface's own dipole and the other properties are unchecked.", "properties": {"barrier for holes": {"bar": "missed, with an error in a change of 0.63 eV, where 0.5 was allowed and predicting no change gives 1.03", "least_change_taken_as_resolved": "0.65 eV"}}, "failed": {"barrier for electrons": "an error in a change of 1.63 eV, against a bar of 0.50 and 1.60 for predicting no change"}}, "known_limit": "Against 12 measured cases on GaN and SiC, ten of this method's conduction edges were within about 0.8 eV, as often high as low. MgO's was about 3 eV too low, and that of an oxide of Al and Ti 1.5 eV too high. So a change in the barrier for electrons between insulators was no better than predicting none. Where our DFT code holds a lanthanide's 4f shell in the core, it uses pslibrary's PAW files with an added f projector. That projector was set by agreement with VASP, so a repeat in VASP isn't wholly independent.", "caveats": ["The learned potential treated Sm as Y. DFT has Sm with its 4f shell in the core, so the edges leave out any 4f levels.", "By our own rule, a cell is partly crystallised if its cations' strongest Bragg peak is over half a perfect crystal's. Glassy ones have 0.15 to 0.4 of it, and some lie between.", "The hybrid's gaps of these glasses can miss those of real films by about 2 eV either way. Silica's is 9.9 eV against a measured 8.9 (Afanas'ev and Stesmans, 2000), and MgO's barriers on GaN are 2.3 eV for holes and 0.1 for electrons, against a measured 1.2 and 2.8 (Supardan and colleagues, 2019)."], "quench_ps": 13.8, "partly_crystallised": true, "strongest_bragg_peak_of_the_cations": 0.512, "barriers_ev": {"electrons": 1.442, "holes": 0.033}, "r2scan_gap_at_one_k_point_ev": 1.596, "largest_force_left_ev_angstrom": 0.1, "structure_from_learned_potential": {"lattice_angstrom": [[9.567, 5.524, 0.0], [-9.567, 5.524, 0.0], [0.0, 0.0, 48.795]], "sites_fractional": [["Ga", 0.0112, 0.4968, 0.5775], ["Ga", 0.1531, 0.827, 0.5772], ["Ga", 0.0076, 0.0196, 0.5776], ["Ga", 0.1664, 0.3323, 0.567], ["Ga", 0.3392, 0.6778, 0.5766], ["Ga", 0.3425, 0.1658, 0.5761], ["Ga", 0.4862, 0.492, 0.578], ["Ga", 0.6781, 0.8299, 0.5779], ["Ga", 0.5001, 0.0005, 0.5694], ["Ga", 0.6739, 0.3472, 0.5776], ["Ga", 0.8344, 0.6691, 0.5674], ["Ga", 0.8244, 0.1631, 0.5766], ["N", 0.1674, 0.6685, 0.5628], ["N", 0.3265, 0.99, 0.562], ["N", 0.1783, 0.1704, 0.5607], ["N", 0.3309, 0.5065, 0.5615], ["N", 0.5131, 0.8382, 0.5622], ["N", 0.5041, 0.3375, 0.5627], ["N", 0.6588, 0.6568, 0.5621], ["N", 0.8347, 0.0022, 0.5629], ["N", 0.6635, 0.1745, 0.5621], ["N", 0.8459, 0.505, 0.562], ["N", 0.9977, 0.8447, 0.5618], ["N", 0.9943, 0.3258, 0.5612], ["Ga", 0.1666, 0.6669, 0.5228], ["Ga", 0.3311, 0.9985, 0.5216], ["Ga", 0.1679, 0.1648, 0.5209], ["Ga", 0.3353, 0.5028, 0.5213], ["Ga", 0.502, 0.8328, 0.5218], ["Ga", 0.5009, 0.3343, 0.5228], ["Ga", 0.6634, 0.6654, 0.5216], ["Ga", 0.8335, 0.0, 0.5228], ["Ga", 0.6675, 0.1691, 0.5217], ["Ga", 0.8349, 0.4984, 0.5215], ["Ga", 0.002, 0.837, 0.5214], ["Ga", 0.9973, 0.3325, 0.5211], ["N", 0.0, 0.5, 0.5087], ["N", 0.1667, 0.8333, 0.5087], ["N", 0.0, 0.0, 0.5087], ["N", 0.1667, 0.3333, 0.5087], ["N", 0.3333, 0.6667, 0.5087], ["N", 0.3333, 0.1667, 0.5087], ["N", 0.5, 0.5, 0.5087], ["N", 0.6667, 0.8333, 0.5087], ["N", 0.5, 0.0, 0.5087], ["N", 0.6667, 0.3333, 0.5087], ["N", 0.8333, 0.6667, 0.5087], ["N", 0.8333, 0.1667, 0.5087], ["Ga", 0.0, 0.5, 0.4686], ["Ga", 0.1667, 0.8333, 0.4686], ["Ga", 0.0, 0.0, 0.4686], ["Ga", 0.1667, 0.3333, 0.4686], ["Ga", 0.3333, 0.6667, 0.4686], ["Ga", 0.3333, 0.1667, 0.4686], ["Ga", 0.5, 0.5, 0.4686], ["Ga", 0.6667, 0.8333, 0.4686], ["Ga", 0.5, 0.0, 0.4686], ["Ga", 0.6667, 0.3333, 0.4686], ["Ga", 0.8333, 0.6667, 0.4686], ["Ga", 0.8333, 0.1667, 0.4686], ["N", 0.1667, 0.6667, 0.4554], ["N", 0.3333, 1.0, 0.4554], ["N", 0.1667, 0.1667, 0.4554], ["N", 0.3333, 0.5, 0.4554], ["N", 0.5, 0.8333, 0.4554], ["N", 0.5, 0.3333, 0.4554], ["N", 0.6667, 0.6667, 0.4554], ["N", 0.8333, 1.0, 0.4554], ["N", 0.6667, 0.1667, 0.4554], ["N", 0.8333, 0.5, 0.4554], ["N", 0.0, 0.8333, 0.4554], ["N", 1.0, 0.3333, 0.4554], ["Ga", 0.1667, 0.6667, 0.4153], ["Ga", 0.3333, 1.0, 0.4153], ["Ga", 0.1667, 0.1667, 0.4153], ["Ga", 0.3333, 0.5, 0.4153], ["Ga", 0.5, 0.8333, 0.4153], ["Ga", 0.5, 0.3333, 0.4153], ["Ga", 0.6667, 0.6667, 0.4153], ["Ga", 0.8333, 1.0, 0.4153], ["Ga", 0.6667, 0.1667, 0.4153], ["Ga", 0.8333, 0.5, 0.4153], ["Ga", 0.0, 0.8333, 0.4153], ["Ga", 1.0, 0.3333, 0.4153], ["N", 0.0, 0.5, 0.4022], ["N", 0.1667, 0.8333, 0.4022], ["N", 0.0, 0.0, 0.4022], ["N", 0.1667, 0.3333, 0.4022], ["N", 0.3333, 0.6667, 0.4022], ["N", 0.3333, 0.1667, 0.4022], ["N", 0.5, 0.5, 0.4022], ["N", 0.6667, 0.8333, 0.4022], ["N", 0.5, 0.0, 0.4022], ["N", 0.6667, 0.3333, 0.4022], ["N", 0.8333, 0.6667, 0.4022], ["N", 0.8333, 0.1667, 0.4022], ["Ga", 0.0, 0.5, 0.3621], ["Ga", 0.1667, 0.8333, 0.3621], ["Ga", 0.0, 0.0, 0.3621], ["Ga", 0.1667, 0.3333, 0.3621], ["Ga", 0.3333, 0.6667, 0.3621], ["Ga", 0.3333, 0.1667, 0.3621], ["Ga", 0.5, 0.5, 0.3621], ["Ga", 0.6667, 0.8333, 0.3621], ["Ga", 0.5, 0.0, 0.3621], ["Ga", 0.6667, 0.3333, 0.3621], ["Ga", 0.8333, 0.6667, 0.3621], ["Ga", 0.8333, 0.1667, 0.3621], ["N", 0.1667, 0.6667, 0.349], ["N", 0.3333, 1.0, 0.349], ["N", 0.1667, 0.1667, 0.349], ["N", 0.3333, 0.5, 0.349], ["N", 0.5, 0.8333, 0.349], ["N", 0.5, 0.3333, 0.349], ["N", 0.6667, 0.6667, 0.349], ["N", 0.8333, 1.0, 0.349], ["N", 0.6667, 0.1667, 0.349], ["N", 0.8333, 0.5, 0.349], ["N", 0.0, 0.8333, 0.349], ["N", 1.0, 0.3333, 0.349], ["H", 0.3333, 1.0, 0.3281], ["H", 0.1667, 0.1667, 0.3281], ["H", 0.3333, 0.5, 0.3281], ["H", 0.5, 0.8333, 0.3281], ["H", 0.6667, 0.6667, 0.3281], ["H", 0.6667, 0.1667, 0.3281], ["H", 0.8333, 0.5, 0.3281], ["H", 0.0, 0.8333, 0.3281], ["H", 1.0, 0.3333, 0.3281], ["Ga", 0.0024, 0.5016, 0.0079], ["Ga", 0.1594, 0.8194, 0.9969], ["Ga", 0.0082, 0.004, 0.9981], ["Ga", 0.1665, 0.344, 0.9981], ["Ga", 0.3481, 0.673, 0.9976], ["Ga", 0.3334, 0.1666, 0.0058], ["Ga", 0.4979, 0.4952, 0.9999], ["Ga", 0.6669, 0.8331, 0.0093], ["Ga", 0.5012, 0.008, 0.9981], ["Ga", 0.6782, 0.339, 0.9996], ["Ga", 0.8322, 0.6767, 0.9983], ["Ga", 0.8271, 0.1583, 0.998], ["N", 0.1765, 0.6653, 0.0133], ["N", 0.3255, 0.9932, 0.012], ["N", 0.1705, 0.1773, 0.0128], ["N", 0.3358, 0.5032, 0.0131], ["N", 0.5033, 0.8433, 0.0139], ["N", 0.5059, 0.3311, 0.0134], ["N", 0.6618, 0.6624, 0.0146], ["N", 0.839, 0.9994, 0.0135], ["N", 0.6687, 0.1692, 0.0132], ["N", 0.8384, 0.5117, 0.0138], ["N", 0.0032, 0.8349, 0.0124], ["N", 0.9928, 0.3275, 0.0132], ["Ga", 0.1703, 0.669, 0.0536], ["Ga", 0.3321, 0.9974, 0.053], ["Ga", 0.1659, 0.1682, 0.0533], ["Ga", 0.3335, 0.5006, 0.0527], ["Ga", 0.4978, 0.8344, 0.054], ["Ga", 0.502, 0.3341, 0.0537], ["Ga", 0.6663, 0.6639, 0.0544], ["Ga", 0.8367, 0.0025, 0.0539], ["Ga", 0.667, 0.1667, 0.0527], ["Ga", 0.8322, 0.5016, 0.0539], ["Ga", 0.0007, 0.8335, 0.0522], ["Ga", 0.9991, 0.3304, 0.0536], ["N", 0.0, 0.5, 0.0663], ["N", 0.1667, 0.8333, 0.0663], ["N", 0.0, 0.0, 0.0663], ["N", 0.1667, 0.3333, 0.0663], ["N", 0.3333, 0.6667, 0.0663], ["N", 0.3333, 0.1667, 0.0663], ["N", 0.5, 0.5, 0.0663], ["N", 0.6667, 0.8333, 0.0663], ["N", 0.5, 0.0, 0.0663], ["N", 0.6667, 0.3333, 0.0663], ["N", 0.8333, 0.6667, 0.0663], ["N", 0.8333, 0.1667, 0.0663], ["Ga", 0.0, 0.5, 0.1065], ["Ga", 0.1667, 0.8333, 0.1065], ["Ga", 0.0, 0.0, 0.1065], ["Ga", 0.1667, 0.3333, 0.1065], ["Ga", 0.3333, 0.6667, 0.1065], ["Ga", 0.3333, 0.1667, 0.1065], ["Ga", 0.5, 0.5, 0.1065], ["Ga", 0.6667, 0.8333, 0.1065], ["Ga", 0.5, 0.0, 0.1065], ["Ga", 0.6667, 0.3333, 0.1065], ["Ga", 0.8333, 0.6667, 0.1065], ["Ga", 0.8333, 0.1667, 0.1065], ["N", 0.1667, 0.6667, 0.1196], ["N", 0.3333, 1.0, 0.1196], ["N", 0.1667, 0.1667, 0.1196], ["N", 0.3333, 0.5, 0.1196], ["N", 0.5, 0.8333, 0.1196], ["N", 0.5, 0.3333, 0.1196], ["N", 0.6667, 0.6667, 0.1196], ["N", 0.8333, 1.0, 0.1196], ["N", 0.6667, 0.1667, 0.1196], ["N", 0.8333, 0.5, 0.1196], ["N", 0.0, 0.8333, 0.1196], ["N", 1.0, 0.3333, 0.1196], ["Ga", 0.1667, 0.6667, 0.1597], ["Ga", 0.3333, 1.0, 0.1597], ["Ga", 0.1667, 0.1667, 0.1597], ["Ga", 0.3333, 0.5, 0.1597], ["Ga", 0.5, 0.8333, 0.1597], ["Ga", 0.5, 0.3333, 0.1597], ["Ga", 0.6667, 0.6667, 0.1597], ["Ga", 0.8333, 1.0, 0.1597], ["Ga", 0.6667, 0.1667, 0.1597], ["Ga", 0.8333, 0.5, 0.1597], ["Ga", 0.0, 0.8333, 0.1597], ["Ga", 1.0, 0.3333, 0.1597], ["N", 0.0, 0.5, 0.1728], ["N", 0.1667, 0.8333, 0.1728], ["N", 0.0, 0.0, 0.1728], ["N", 0.1667, 0.3333, 0.1728], ["N", 0.3333, 0.6667, 0.1728], ["N", 0.3333, 0.1667, 0.1728], ["N", 0.5, 0.5, 0.1728], ["N", 0.6667, 0.8333, 0.1728], ["N", 0.5, 0.0, 0.1728], ["N", 0.6667, 0.3333, 0.1728], ["N", 0.8333, 0.6667, 0.1728], ["N", 0.8333, 0.1667, 0.1728], ["Ga", 0.0, 0.5, 0.2129], ["Ga", 0.1667, 0.8333, 0.2129], ["Ga", 0.0, 0.0, 0.2129], ["Ga", 0.1667, 0.3333, 0.2129], ["Ga", 0.3333, 0.6667, 0.2129], ["Ga", 0.3333, 0.1667, 0.2129], ["Ga", 0.5, 0.5, 0.2129], ["Ga", 0.6667, 0.8333, 0.2129], ["Ga", 0.5, 0.0, 0.2129], ["Ga", 0.6667, 0.3333, 0.2129], ["Ga", 0.8333, 0.6667, 0.2129], ["Ga", 0.8333, 0.1667, 0.2129], ["N", 0.1667, 0.6667, 0.226], ["N", 0.3333, 1.0, 0.226], ["N", 0.1667, 0.1667, 0.226], ["N", 0.3333, 0.5, 0.226], ["N", 0.5, 0.8333, 0.226], ["N", 0.5, 0.3333, 0.226], ["N", 0.6667, 0.6667, 0.226], ["N", 0.8333, 1.0, 0.226], ["N", 0.6667, 0.1667, 0.226], ["N", 0.8333, 0.5, 0.226], ["N", 0.0, 0.8333, 0.226], ["N", 1.0, 0.3333, 0.226], ["H", 0.3333, 1.0, 0.2469], ["H", 0.1667, 0.1667, 0.2469], ["H", 0.3333, 0.5, 0.2469], ["H", 0.5, 0.8333, 0.2469], ["H", 0.6667, 0.6667, 0.2469], ["H", 0.6667, 0.1667, 0.2469], ["H", 0.8333, 0.5, 0.2469], ["H", 0.0, 0.8333, 0.2469], ["H", 1.0, 0.3333, 0.2469], ["Sm", 0.4175, 0.1479, 0.7427], ["Sr", 0.8537, 0.6794, 0.6381], ["O", 0.0719, 0.7191, 0.8184], ["O", 0.3686, 0.7249, 0.6121], ["O", 0.0418, 0.5206, 0.8616], ["Sm", 0.1839, 0.3526, 0.6371], ["O", 0.8616, 0.9343, 0.9069], ["O", 0.42, 0.7094, 0.9625], ["O", 0.6753, 0.263, 0.7522], ["Sr", 0.5075, 0.3281, 0.6407], ["O", 0.9104, 0.837, 0.791], ["O", 0.8172, 0.629, 0.7382], ["O", 0.6022, 0.5511, 0.676], ["Sr", 0.793, 0.4079, 0.8755], ["Sr", 0.0881, 0.489, 0.6947], ["O", 0.0495, 0.1039, 0.612], ["O", 0.6344, 0.9031, 0.6752], ["O", 0.0041, 0.1993, 0.8728], ["O", 0.2102, 0.9138, 0.8981], ["Sr", 0.3866, 0.352, 0.813], ["O", 0.8865, 0.5946, 0.9152], ["O", 0.9536, 0.8953, 0.673], ["O", 0.7188, 0.4123, 0.6135], ["Sm", 0.845, 0.6734, 0.82], ["O", 0.6746, 0.5378, 0.8578], ["O", 0.3438, 0.8548, 0.8491], ["O", 0.4847, 0.4602, 0.9636], ["O", 0.2696, 0.2612, 0.6662], ["Sr", 0.6392, 0.1578, 0.7989], ["Sm", 0.6737, 0.1877, 0.9357], ["Sr", 0.6966, 0.8085, 0.7748], ["Sr", 0.0669, 0.0501, 0.7669], ["O", 0.5163, 0.8914, 0.7883], ["Sm", 0.6734, 0.5058, 0.9373], ["Sr", 0.113, 0.0569, 0.8706], ["Sr", 0.0285, 0.48, 0.8136], ["O", 0.2001, 0.903, 0.7587], ["O", 0.654, 0.2345, 0.6703], ["Sm", 0.3987, 0.4304, 0.6985], ["O", 0.6955, 0.8604, 0.8535], ["Sm", 0.1768, 0.4213, 0.7561], ["O", 0.7776, 0.1518, 0.6125], ["Sm", 0.0212, 0.6849, 0.7625], ["O", 0.1272, 0.7455, 0.9618], ["O", 0.3491, 0.4944, 0.853], ["Sm", 0.4607, 0.4046, 0.8797], ["O", 0.2807, 0.5265, 0.6649], ["Sm", 0.3509, 0.5124, 0.9375], ["O", 0.8324, 0.9683, 0.7373], ["Sm", 0.1271, 0.7481, 0.864], ["Sr", 0.0137, 0.1848, 0.9318], ["O", 0.0444, 0.4594, 0.613], ["O", 0.1128, 0.6708, 0.7237], ["O", 0.4214, 0.4598, 0.6137], ["O", 0.347, 0.5472, 0.7279], ["Sm", 0.1586, 0.4217, 0.8778], ["Sr", 0.3556, 0.7754, 0.7435], ["Sr", 0.3427, 0.8435, 0.9307], ["Sr", 0.8365, 0.0132, 0.6406], ["O", 0.7368, 0.3758, 0.9638], ["O", 0.6088, 0.5725, 0.7942], ["Sm", 0.0114, 0.5188, 0.935], ["Sr", 0.1819, 0.6841, 0.64], ["O", 0.796, 0.7019, 0.963], ["O", 0.8415, 0.502, 0.7934], ["Sr", 0.0474, 0.1378, 0.6979], ["O", 0.7977, 0.1121, 0.962], ["O", 0.2191, 0.1287, 0.7256], ["O", 0.0389, 0.0284, 0.9623], ["Sr", 0.5092, 0.6805, 0.6424], ["O", 0.2913, 0.9063, 0.6662], ["O", 0.5133, 0.3709, 0.7277], ["O", 0.5742, 0.6088, 0.9118], ["O", 0.4721, 0.0064, 0.7191], ["O", 0.4935, 0.0337, 0.9619], ["Sr", 0.7502, 0.788, 0.7026], ["O", 0.3566, 0.2124, 0.8559], ["Sr", 0.2988, 0.9135, 0.8033], ["O", 0.9267, 0.5359, 0.6646], ["Sr", 0.1779, 0.0153, 0.6398], ["O", 0.6082, 0.0051, 0.9077], ["Sm", 0.7748, 0.063, 0.8739], ["O", 0.1517, 0.3938, 0.9629], ["O", 0.8891, 0.3171, 0.916], ["Sr", 0.4694, 0.7417, 0.8335], ["Sr", 0.0107, 0.8438, 0.9325], ["O", 0.0106, 0.3004, 0.7275], ["O", 0.4378, 0.18, 0.788], ["O", 0.9538, 0.7998, 0.8599], ["Sm", 0.5097, 0.007, 0.6757], ["Sm", 0.667, 0.46, 0.7645], ["O", 0.2679, 0.3455, 0.9067], ["Sr", 0.7548, 0.1345, 0.7261], ["O", 0.5873, 0.3132, 0.9081], ["Sm", 0.8435, 0.3358, 0.6396], ["O", 0.7226, 0.7995, 0.613], ["Sr", 0.6814, 0.8652, 0.9408], ["O", 0.3714, 0.1436, 0.6115], ["O", 0.6956, 0.178, 0.8499], ["O", 0.2082, 0.5821, 0.9142], ["O", 0.1738, 0.2903, 0.7881], ["Sm", 0.7542, 0.7419, 0.8798], ["O", 0.9861, 0.2652, 0.6612], ["Sr", 0.4565, 0.0754, 0.8743], ["Sr", 0.144, 0.881, 0.7048], ["Sr", 0.7362, 0.4495, 0.7001], ["O", 0.1672, 0.5943, 0.7753], ["O", 0.0809, 0.794, 0.6125]]}, "structure_after_r2scan": {"lattice_angstrom": [[9.567, 5.524, 0.0], [-9.567, 5.524, 0.0], [0.0, 0.0, 48.795]], "sites_fractional": [["Ga", 0.0081, 0.4939, 0.5766], ["Ga", 0.151, 0.8232, 0.5767], ["Ga", 0.0046, 0.0145, 0.5767], ["Ga", 0.1657, 0.332, 0.567], ["Ga", 0.3384, 0.6764, 0.5764], ["Ga", 0.3401, 0.162, 0.576], ["Ga", 0.4853, 0.4892, 0.5772], ["Ga", 0.6748, 0.8258, 0.5774], ["Ga", 0.4992, 0.9992, 0.5708], ["Ga", 0.6715, 0.3449, 0.5767], ["Ga", 0.834, 0.6684, 0.5687], ["Ga", 0.8218, 0.1581, 0.5758], ["N", 0.1663, 0.6655, 0.5624], ["N", 0.3253, 0.9869, 0.5618], ["N", 0.1767, 0.1693, 0.5608], ["N", 0.3302, 0.5055, 0.5611], ["N", 0.5119, 0.8374, 0.5621], ["N", 0.5012, 0.3334, 0.5622], ["N", 0.6579, 0.6537, 0.5616], ["N", 0.8322, 0.9978, 0.5622], ["N", 0.662, 0.1725, 0.5617], ["N", 0.8444, 0.504, 0.5618], ["N", 0.9966, 0.8424, 0.5612], ["N", 0.9923, 0.3224, 0.5608], ["Ga", 0.1667, 0.6667, 0.5227], ["Ga", 0.3313, 0.9979, 0.5219], ["Ga", 0.168, 0.1649, 0.5211], ["Ga", 0.3352, 0.503, 0.5213], ["Ga", 0.5021, 0.8333, 0.5221], ["Ga", 0.5004, 0.3337, 0.5227], ["Ga", 0.6638, 0.665, 0.5217], ["Ga", 0.8331, 0.9994, 0.5227], ["Ga", 0.6667, 0.1685, 0.5218], ["Ga", 0.8348, 0.499, 0.5217], ["Ga", 0.0013, 0.8363, 0.5215], ["Ga", 0.997, 0.332, 0.5211], ["N", 0.0, 0.5, 0.5087], ["N", 0.1667, 0.8333, 0.5087], ["N", 0.0, 0.0, 0.5087], ["N", 0.1667, 0.3333, 0.5087], ["N", 0.3333, 0.6667, 0.5087], ["N", 0.3333, 0.1667, 0.5087], ["N", 0.5, 0.5, 0.5087], ["N", 0.6667, 0.8333, 0.5087], ["N", 0.5, 0.0, 0.5087], ["N", 0.6667, 0.3333, 0.5087], ["N", 0.8333, 0.6667, 0.5087], ["N", 0.8333, 0.1667, 0.5087], ["Ga", 0.0, 0.5, 0.4686], ["Ga", 0.1667, 0.8333, 0.4686], ["Ga", 0.0, 0.0, 0.4686], ["Ga", 0.1667, 0.3333, 0.4686], ["Ga", 0.3333, 0.6667, 0.4686], ["Ga", 0.3333, 0.1667, 0.4686], ["Ga", 0.5, 0.5, 0.4686], ["Ga", 0.6667, 0.8333, 0.4686], ["Ga", 0.5, 0.0, 0.4686], ["Ga", 0.6667, 0.3333, 0.4686], ["Ga", 0.8333, 0.6667, 0.4686], ["Ga", 0.8333, 0.1667, 0.4686], ["N", 0.1667, 0.6667, 0.4554], ["N", 0.3333, 1.0, 0.4554], ["N", 0.1667, 0.1667, 0.4554], ["N", 0.3333, 0.5, 0.4554], ["N", 0.5, 0.8333, 0.4554], ["N", 0.5, 0.3333, 0.4554], ["N", 0.6667, 0.6667, 0.4554], ["N", 0.8333, 1.0, 0.4554], ["N", 0.6667, 0.1667, 0.4554], ["N", 0.8333, 0.5, 0.4554], ["N", 0.0, 0.8333, 0.4554], ["N", 1.0, 0.3333, 0.4554], ["Ga", 0.1667, 0.6667, 0.4153], ["Ga", 0.3333, 1.0, 0.4153], ["Ga", 0.1667, 0.1667, 0.4153], ["Ga", 0.3333, 0.5, 0.4153], ["Ga", 0.5, 0.8333, 0.4153], ["Ga", 0.5, 0.3333, 0.4153], ["Ga", 0.6667, 0.6667, 0.4153], ["Ga", 0.8333, 1.0, 0.4153], ["Ga", 0.6667, 0.1667, 0.4153], ["Ga", 0.8333, 0.5, 0.4153], ["Ga", 0.0, 0.8333, 0.4153], ["Ga", 1.0, 0.3333, 0.4153], ["N", 0.0, 0.5, 0.4022], ["N", 0.1667, 0.8333, 0.4022], ["N", 0.0, 0.0, 0.4022], ["N", 0.1667, 0.3333, 0.4022], ["N", 0.3333, 0.6667, 0.4022], ["N", 0.3333, 0.1667, 0.4022], ["N", 0.5, 0.5, 0.4022], ["N", 0.6667, 0.8333, 0.4022], ["N", 0.5, 0.0, 0.4022], ["N", 0.6667, 0.3333, 0.4022], ["N", 0.8333, 0.6667, 0.4022], ["N", 0.8333, 0.1667, 0.4022], ["Ga", 0.0, 0.5, 0.3621], ["Ga", 0.1667, 0.8333, 0.3621], ["Ga", 0.0, 0.0, 0.3621], ["Ga", 0.1667, 0.3333, 0.3621], ["Ga", 0.3333, 0.6667, 0.3621], ["Ga", 0.3333, 0.1667, 0.3621], ["Ga", 0.5, 0.5, 0.3621], ["Ga", 0.6667, 0.8333, 0.3621], ["Ga", 0.5, 0.0, 0.3621], ["Ga", 0.6667, 0.3333, 0.3621], ["Ga", 0.8333, 0.6667, 0.3621], ["Ga", 0.8333, 0.1667, 0.3621], ["N", 0.1667, 0.6667, 0.349], ["N", 0.3333, 1.0, 0.349], ["N", 0.1667, 0.1667, 0.349], ["N", 0.3333, 0.5, 0.349], ["N", 0.5, 0.8333, 0.349], ["N", 0.5, 0.3333, 0.349], ["N", 0.6667, 0.6667, 0.349], ["N", 0.8333, 1.0, 0.349], ["N", 0.6667, 0.1667, 0.349], ["N", 0.8333, 0.5, 0.349], ["N", 0.0, 0.8333, 0.349], ["N", 1.0, 0.3333, 0.349], ["H", 0.3333, 1.0, 0.3281], ["H", 0.1667, 0.1667, 0.3281], ["H", 0.3333, 0.5, 0.3281], ["H", 0.5, 0.8333, 0.3281], ["H", 0.6667, 0.6667, 0.3281], ["H", 0.6667, 0.1667, 0.3281], ["H", 0.8333, 0.5, 0.3281], ["H", 0.0, 0.8333, 0.3281], ["H", 1.0, 0.3333, 0.3281], ["Ga", 0.0018, 0.5018, 0.007], ["Ga", 0.1581, 0.8194, 0.9972], ["Ga", 0.0083, 0.0035, 0.998], ["Ga", 0.163, 0.3426, 0.9982], ["Ga", 0.3464, 0.6728, 0.9981], ["Ga", 0.3329, 0.1667, 0.0048], ["Ga", 0.4954, 0.4931, 0.0002], ["Ga", 0.6665, 0.8328, 0.0086], ["Ga", 0.4984, 0.0062, 0.9985], ["Ga", 0.6793, 0.3386, 0.9997], ["Ga", 0.8312, 0.6769, 0.9983], ["Ga", 0.8256, 0.1563, 0.998], ["N", 0.1755, 0.6652, 0.0135], ["N", 0.3237, 0.9934, 0.0123], ["N", 0.1704, 0.1776, 0.0128], ["N", 0.3334, 0.5018, 0.0131], ["N", 0.5031, 0.8427, 0.0141], ["N", 0.5061, 0.3299, 0.0134], ["N", 0.6599, 0.6615, 0.0145], ["N", 0.8389, 0.9984, 0.0136], ["N", 0.6674, 0.1677, 0.0132], ["N", 0.8381, 0.5119, 0.0138], ["N", 0.002, 0.8345, 0.0126], ["N", 0.9904, 0.3271, 0.0133], ["Ga", 0.1699, 0.6686, 0.0535], ["Ga", 0.3316, 0.9977, 0.0528], ["Ga", 0.1662, 0.1684, 0.053], ["Ga", 0.3329, 0.5004, 0.0526], ["Ga", 0.4981, 0.8346, 0.0539], ["Ga", 0.5017, 0.3335, 0.0535], ["Ga", 0.6661, 0.664, 0.0542], ["Ga", 0.8366, 0.0022, 0.0536], ["Ga", 0.6668, 0.1666, 0.0526], ["Ga", 0.8325, 0.5019, 0.0537], ["Ga", 0.0006, 0.8335, 0.0522], ["Ga", 0.9987, 0.3306, 0.0534], ["N", 0.0, 0.5, 0.0663], ["N", 0.1667, 0.8333, 0.0663], ["N", 0.0, 0.0, 0.0663], ["N", 0.1667, 0.3333, 0.0663], ["N", 0.3333, 0.6667, 0.0663], ["N", 0.3333, 0.1667, 0.0663], ["N", 0.5, 0.5, 0.0663], ["N", 0.6667, 0.8333, 0.0663], ["N", 0.5, 0.0, 0.0663], ["N", 0.6667, 0.3333, 0.0663], ["N", 0.8333, 0.6667, 0.0663], ["N", 0.8333, 0.1667, 0.0663], ["Ga", 0.0, 0.5, 0.1065], ["Ga", 0.1667, 0.8333, 0.1065], ["Ga", 0.0, 0.0, 0.1065], ["Ga", 0.1667, 0.3333, 0.1065], ["Ga", 0.3333, 0.6667, 0.1065], ["Ga", 0.3333, 0.1667, 0.1065], ["Ga", 0.5, 0.5, 0.1065], ["Ga", 0.6667, 0.8333, 0.1065], ["Ga", 0.5, 0.0, 0.1065], ["Ga", 0.6667, 0.3333, 0.1065], ["Ga", 0.8333, 0.6667, 0.1065], ["Ga", 0.8333, 0.1667, 0.1065], ["N", 0.1667, 0.6667, 0.1196], ["N", 0.3333, 1.0, 0.1196], ["N", 0.1667, 0.1667, 0.1196], ["N", 0.3333, 0.5, 0.1196], ["N", 0.5, 0.8333, 0.1196], ["N", 0.5, 0.3333, 0.1196], ["N", 0.6667, 0.6667, 0.1196], ["N", 0.8333, 1.0, 0.1196], ["N", 0.6667, 0.1667, 0.1196], ["N", 0.8333, 0.5, 0.1196], ["N", 0.0, 0.8333, 0.1196], ["N", 1.0, 0.3333, 0.1196], ["Ga", 0.1667, 0.6667, 0.1597], ["Ga", 0.3333, 1.0, 0.1597], ["Ga", 0.1667, 0.1667, 0.1597], ["Ga", 0.3333, 0.5, 0.1597], ["Ga", 0.5, 0.8333, 0.1597], ["Ga", 0.5, 0.3333, 0.1597], ["Ga", 0.6667, 0.6667, 0.1597], ["Ga", 0.8333, 1.0, 0.1597], ["Ga", 0.6667, 0.1667, 0.1597], ["Ga", 0.8333, 0.5, 0.1597], ["Ga", 0.0, 0.8333, 0.1597], ["Ga", 1.0, 0.3333, 0.1597], ["N", 0.0, 0.5, 0.1728], ["N", 0.1667, 0.8333, 0.1728], ["N", 0.0, 0.0, 0.1728], ["N", 0.1667, 0.3333, 0.1728], ["N", 0.3333, 0.6667, 0.1728], ["N", 0.3333, 0.1667, 0.1728], ["N", 0.5, 0.5, 0.1728], ["N", 0.6667, 0.8333, 0.1728], ["N", 0.5, 0.0, 0.1728], ["N", 0.6667, 0.3333, 0.1728], ["N", 0.8333, 0.6667, 0.1728], ["N", 0.8333, 0.1667, 0.1728], ["Ga", 0.0, 0.5, 0.2129], ["Ga", 0.1667, 0.8333, 0.2129], ["Ga", 0.0, 0.0, 0.2129], ["Ga", 0.1667, 0.3333, 0.2129], ["Ga", 0.3333, 0.6667, 0.2129], ["Ga", 0.3333, 0.1667, 0.2129], ["Ga", 0.5, 0.5, 0.2129], ["Ga", 0.6667, 0.8333, 0.2129], ["Ga", 0.5, 0.0, 0.2129], ["Ga", 0.6667, 0.3333, 0.2129], ["Ga", 0.8333, 0.6667, 0.2129], ["Ga", 0.8333, 0.1667, 0.2129], ["N", 0.1667, 0.6667, 0.226], ["N", 0.3333, 1.0, 0.226], ["N", 0.1667, 0.1667, 0.226], ["N", 0.3333, 0.5, 0.226], ["N", 0.5, 0.8333, 0.226], ["N", 0.5, 0.3333, 0.226], ["N", 0.6667, 0.6667, 0.226], ["N", 0.8333, 1.0, 0.226], ["N", 0.6667, 0.1667, 0.226], ["N", 0.8333, 0.5, 0.226], ["N", 0.0, 0.8333, 0.226], ["N", 1.0, 0.3333, 0.226], ["H", 0.3333, 1.0, 0.2469], ["H", 0.1667, 0.1667, 0.2469], ["H", 0.3333, 0.5, 0.2469], ["H", 0.5, 0.8333, 0.2469], ["H", 0.6667, 0.6667, 0.2469], ["H", 0.6667, 0.1667, 0.2469], ["H", 0.8333, 0.5, 0.2469], ["H", 0.0, 0.8333, 0.2469], ["H", 1.0, 0.3333, 0.2469], ["Sm", 0.4031, 0.1306, 0.7422], ["Sr", 0.841, 0.6656, 0.6386], ["O", 0.0634, 0.7116, 0.8167], ["O", 0.3695, 0.7262, 0.6118], ["O", 0.022, 0.5052, 0.8596], ["Sm", 0.1725, 0.3347, 0.6353], ["O", 0.8587, 0.9325, 0.9077], ["O", 0.4155, 0.7085, 0.963], ["O", 0.6576, 0.2401, 0.7542], ["Sr", 0.4998, 0.319, 0.6404], ["O", 0.9, 0.8198, 0.7868], ["O", 0.8012, 0.6172, 0.7367], ["O", 0.5976, 0.5349, 0.6736], ["Sr", 0.7824, 0.3965, 0.8747], ["Sr", 0.0782, 0.477, 0.6937], ["O", 0.0403, 0.09, 0.6113], ["O", 0.6255, 0.8824, 0.6732], ["O", 0.9956, 0.1852, 0.8687], ["O", 0.2085, 0.9097, 0.8984], ["Sr", 0.3637, 0.3329, 0.8124], ["O", 0.8819, 0.592, 0.9141], ["O", 0.9419, 0.879, 0.6721], ["O", 0.7106, 0.4078, 0.6124], ["Sm", 0.8319, 0.6649, 0.8196], ["O", 0.6676, 0.5259, 0.858], ["O", 0.3392, 0.8459, 0.8466], ["O", 0.4754, 0.449, 0.9644], ["O", 0.2558, 0.2365, 0.6641], ["Sr", 0.6213, 0.1411, 0.7996], ["Sm", 0.6627, 0.1775, 0.9349], ["Sr", 0.6858, 0.7964, 0.7723], ["Sr", 0.0567, 0.0423, 0.7659], ["O", 0.5104, 0.8825, 0.7861], ["Sm", 0.6681, 0.5005, 0.9372], ["Sr", 0.1084, 0.0501, 0.8716], ["Sr", 0.0162, 0.4672, 0.8119], ["O", 0.1899, 0.9078, 0.7552], ["O", 0.6405, 0.2251, 0.6689], ["Sm", 0.3773, 0.3974, 0.6996], ["O", 0.6841, 0.8468, 0.8516], ["Sm", 0.1625, 0.4055, 0.7553], ["O", 0.7646, 0.1323, 0.6111], ["Sm", 0.0067, 0.6797, 0.7624], ["O", 0.1213, 0.7425, 0.9625], ["O", 0.3389, 0.482, 0.8515], ["Sm", 0.4503, 0.3906, 0.8788], ["O", 0.2677, 0.5146, 0.6634], ["Sm", 0.343, 0.5067, 0.9368], ["O", 0.8287, 0.9572, 0.735], ["Sm", 0.1197, 0.7377, 0.8636], ["Sr", 0.0076, 0.174, 0.9319], ["O", 0.039, 0.4514, 0.6115], ["O", 0.1029, 0.658, 0.7227], ["O", 0.4149, 0.4493, 0.6122], ["O", 0.3408, 0.5383, 0.7274], ["Sm", 0.1438, 0.4091, 0.8763], ["Sr", 0.3458, 0.7593, 0.7418], ["Sr", 0.335, 0.8379, 0.9307], ["Sr", 0.8269, 0.9969, 0.6401], ["O", 0.7445, 0.3747, 0.9641], ["O", 0.5902, 0.5653, 0.7946], ["Sm", 0.0022, 0.5078, 0.9357], ["Sr", 0.1733, 0.6712, 0.639], ["O", 0.7943, 0.7044, 0.9633], ["O", 0.8318, 0.4918, 0.7927], ["Sr", 0.0244, 0.1222, 0.6979], ["O", 0.7933, 0.1026, 0.9623], ["O", 0.2217, 0.1733, 0.7258], ["O", 0.0485, 0.029, 0.9625], ["Sr", 0.4998, 0.6637, 0.6424], ["O", 0.2721, 0.8879, 0.6656], ["O", 0.5158, 0.3556, 0.7256], ["O", 0.563, 0.6034, 0.9125], ["O", 0.4652, 0.9895, 0.7176], ["O", 0.4815, 0.0282, 0.9626], ["Sr", 0.7348, 0.7684, 0.7016], ["O", 0.3449, 0.1957, 0.8549], ["Sr", 0.2872, 0.8964, 0.8011], ["O", 0.9237, 0.5296, 0.6639], ["Sr", 0.168, 0.0019, 0.639], ["O", 0.5917, 0.9867, 0.9078], ["Sm", 0.7652, 0.0534, 0.8727], ["O", 0.1379, 0.3879, 0.9632], ["O", 0.8837, 0.3039, 0.9138], ["Sr", 0.4599, 0.7244, 0.83], ["Sr", 0.0093, 0.8414, 0.9324], ["O", 0.9886, 0.2885, 0.7262], ["O", 0.4192, 0.166, 0.7883], ["O", 0.9521, 0.8011, 0.8593], ["Sm", 0.4992, 0.9909, 0.6734], ["Sm", 0.6496, 0.4447, 0.7647], ["O", 0.2509, 0.3276, 0.9067], ["Sr", 0.737, 0.1169, 0.7277], ["O", 0.5806, 0.3037, 0.908], ["Sm", 0.832, 0.3224, 0.6391], ["O", 0.7161, 0.7874, 0.6119], ["Sr", 0.6712, 0.8559, 0.9403], ["O", 0.3664, 0.131, 0.6109], ["O", 0.681, 0.17, 0.8495], ["O", 0.2011, 0.5808, 0.9131], ["O", 0.1464, 0.2717, 0.7896], ["Sm", 0.7471, 0.7341, 0.8799], ["O", 0.9723, 0.247, 0.6607], ["Sr", 0.4451, 0.0595, 0.873], ["Sr", 0.1229, 0.8568, 0.7028], ["Sr", 0.7301, 0.4395, 0.6992], ["O", 0.1657, 0.5913, 0.7752], ["O", 0.0696, 0.7799, 0.611]]}, "definitions": "The barrier for holes is the channel's valence edge less the insulator's, and that for electrons is the insulator's conduction edge less the channel's. By our own rule, the glass's valence edge passes over one filled level for every 20 anions, which in oxides usually puts it 0.2 to 0.7 eV under the highest, and with nitrogen can put it further. Its conduction edge passes over up to as many empty levels that are spread over fewer than ten atoms.", "run_times": ["r²SCAN and HSE06 on the channel's crystal in our DFT code (4 atoms): 11 s on 16 vCPUs (Intel Xeon).", "melt, quench and vibrations of the glass with PET-MAD, 6 runs (99 atoms): 731 to 2,179 s each on 4 vCPUs (AMD EPYC, Intel Xeon).", "r²SCAN relaxation of the glass in our DFT code, 6 runs (99 atoms): 181 to 901 s each on 16 vCPUs (Intel Xeon).", "levels of the glass in our DFT code, once with HSE06 and twice with dielectric-dependent PBE0, 6 runs (99 atoms): 535 to 1,713 s each on 16 vCPUs (Intel Xeon).", "melt and quench of the insulator on the channel with PET-MAD, 10 runs (276 atoms): 466 to 3,354 s each on 16 vCPUs (AMD EPYC, Intel Xeon).", "r²SCAN relaxation of the stack in our DFT code, 10 runs (366 atoms): 627 to 1,033 s each on 16 vCPUs (Intel Xeon)."]}